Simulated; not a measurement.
{"film": "amorphous In–Ga oxide (In:Ga = 2:1)", "defect": "one H in an oxygen vacancy", "method": "Plane-wave PAW DFT in VASP 6.6.1, with the potentials In_d, Ga_d_GW, Zn, O and H, at 450 eV, in a periodic amorphous cell of about 72 metal atoms, made self-consistent at the one k-point (¼, ¼, ¼). Each run begins with a rough one in PBEsol, which in a charged cell gives a BRMIX warning, as it starts from neutral atoms. Every run is a single point at a structure that r²SCAN relaxed in our DFT code, in a cell that a learned potential had quenched. A defect's structure is a minimum from a search about one site. It needn't be the lowest there, nor its charge the stable one. The cell has one defect for about 100 O, and a uniform background cancels any charge. Its O are matched to the perfect film's by the least movement, which also names any vacant site, and a distance from the defect is from the nearest of that site and its H. r²SCAN and LAK are meta-GGAs, and HSE06 is a screened hybrid. A quadrupole coupling, as NMR sees it, is C_Q = eQV_zz/h, where V_zz is the largest principal value in size of the electric field gradient at the nucleus, with the atoms at rest and no spin. η is that tensor's asymmetry, from 0 to 1, and near 1 the sign of C_Q means little. Q is 2.85783 for ²H, −25.58 for ¹⁷O, 772 for ¹¹⁵In, 107 for ⁷¹Ga and 122 for ⁶⁷Zn, in mb (Pyykkö, Mol. Phys. 116, 1328, 2018), the last good to 8%. The cores are frozen, so their polarisation is left out. The atoms described are any H, any hydroxyl's O, the nearest metal to any H on metal and, where electrons are trapped, the nearby metal or pair of metals whose spheres gain most s electrons in r²SCAN. Beside an H, those must also match the metals that hold the electrons in our DFT code. If that leaves no O or no metal, the most changed one is added, which is that within 4 Å whose 1s level the defect moves most, up or down. In, Ga and Zn count as bonded to O within 2.65, 2.35 and 2.5 Å, and to H within 2.45, 2.2 and 2.25, and H to O within 1.3.", "film's_making": "The film is modelled by 8 cubic, periodic and stoichiometric cells of 180 atoms, with no surface and no hydrogen of their own. A learned potential cooled each from a melt, at 10 K/ps from 1,900 to 700 K, at no pressure. r²SCAN relaxed the cells to zero pressure, though a cube keeps a shear stress of about 1 GPa, and aged them: it put a vacancy (neutral, and +2) or a proton at each O, or a hydride beside each metal atom, relaxed, undid that and relaxed again, and kept any form that was over 0.04 eV lower with no O–O or metal–metal bond. A wider search can still find lower ones. A sputtered or ALD film isn't made so, and its structure may differ.", "known_errors": "Against PySCF's r²SCAN with all electrons in 11 small molecules, the gradients at In, Ga and Zn were on average 10 to 12% too small with the usual potentials, and 2 to 4% with semicore ones, which free the next s and p shells. With either they were about 4% too small at O, and 3% too large at H. In four cells of amorphous InGaZnO₄, semicore potentials raised In's by 10%, Ga's by 9% and Zn's by 4%. No value here is corrected for that. In five defects' cells with the usual potentials, a cutoff of 600 eV or four k-points moved an element's in r²SCAN by under 1% on average. No larger cell was tried, and no second code has repeated a film.", "lab_check": "Against seven measured couplings of Zn, Ga and O in crystalline oxides and hydroxides, r²SCAN's median miss was 20%, which misses our bar of 15%, LAK's 20% and HSE06's 18%. r²SCAN's were 20 to 26% too small at three Ga, 43% at the one Zn, and up to 17% too large at three O. With semicore potentials, which we tried afterwards, its median miss was 18%. We found none at In or H, or in a film.", "series": "Quadrupole couplings: single H atoms in oxygen vacancies in amorphous In–Ga oxide (In:Ga = 2:1)", "cell": {"name": "cell 2, site 149", "atoms_with_no_defect": "In48 Ga24 O108", "side_Å": 13.15, "film's_density_g/cm³": 6.44}, "charge": "+1", "hydrogen_is": "H on metal", "metals_about_the_vacant_site_in_the_perfect_film": "In4", "atoms_within_4_Å_of_the_defect_or_described_below,_by_their_numbers_in_this_cell,_xyz_in_Å": "the vacant site: -0.04 -0.17 -0.24; H 179: 0.00 0.00 0.00; In 5: 1.51 1.14 -0.04; In 34: -1.01 -1.36 1.28; In 20: -1.14 0.89 -1.97; O 164: 0.04 -0.78 -2.66; O 161: -1.81 -2.00 -0.54; In 32: 0.18 -2.56 -1.34; O 107: 0.62 -2.64 0.73; O 167: 0.24 2.44 -1.27; O 125: 0.51 -0.51 2.77; O 108: 0.75 2.35 1.58; O 90: 2.43 0.09 -1.85; O 96: -2.74 1.13 -0.67; O 145: -2.19 0.13 2.18; O 149: 2.99 -0.34 0.77; In 44: -0.82 1.53 2.97; In 21: 2.10 -1.86 2.10; O 137: -1.95 2.81 1.58; O 80: -2.67 -0.46 -2.94; Ga 50: 1.73 -0.35 -3.62; O 73: 2.44 -2.94 -1.29; In 0: -0.56 3.87 0.47", "nuclei": [{"nucleus": "²H of atom 179", "is": "an H on metal", "neighbours_(and_how_many_O_each_metal_has)": "In at 1.89 Å (5 O), In at 2.12 Å (5 O), In at 2.44 Å (5 O); nearest O at 2.75 and 2.76 Å", "C_Q_MHz": {"r²SCAN": 0.043, "LAK": 0.045, "HSE06": 0.045}, "η": {"r²SCAN": 0.37, "LAK": 0.37, "HSE06": 0.37}}, {"nucleus": "¹⁷O of atom 164", "is": "the most changed O within 4 Å", "neighbours_(and_how_many_O_each_metal_has)": "Ga at 1.99 Å (5 O), In at 2.15 Å (5 O), In at 2.22 Å (6 O), In at 2.23 Å (5 O)", "from_the_defect_Å": 2.49, "in_the_perfect_film": "Ga at 1.94 Å (5 O), In at 2.18 Å (6 O), In at 2.19 Å (5 O), In at 2.24 Å (7 O)", "moved_from_there_Å": 0.23, "in_the_perfect_film_in_r²SCAN": {"C_Q_MHz": 2.41, "η": 0.57}, "C_Q_MHz": {"r²SCAN": 2.48, "LAK": 2.36, "HSE06": 2.55}, "η": {"r²SCAN": 0.58, "LAK": 0.59, "HSE06": 0.6}}, {"nucleus": "¹¹⁵In of atom 5", "is": "the nearest metal to an H on metal", "neighbours": "O at 2.16, 2.19, 2.24, 2.24 and 2.29 Å; H at 1.89 Å; nearest metal In at 3.29 Å", "from_the_defect_Å": 1.89, "in_the_perfect_film": "O at 2.08, 2.12, 2.24, 2.25, 2.25 and 2.35 Å; nearest metal In at 3.24 Å", "moved_from_there_Å": 0.1, "in_the_perfect_film_in_r²SCAN": {"C_Q_MHz": 197, "η": 0.34}, "C_Q_MHz": {"r²SCAN": 80, "LAK": 80, "HSE06": 84}, "η": {"r²SCAN": 0.36, "LAK": 0.33, "HSE06": 0.4}}], "other_atoms_within_4_Å": {"columns": "the atom (and its neighbours), its distance from the defect in Å, C_Q in MHz in the perfect film in r²SCAN, the same here in r²SCAN, LAK and HSE06, and η here in r²SCAN", "rows": ["In 34 (5 O and 1 H, was 6 O) 2.12 -171 -208 -206 -221 0.93", "In 20 (5 O and 1 H, was 6 O) 2.30 212 157 156 166 0.86", "O 161 (In3) 2.56 5.23 5.57 5.18 5.82 0.37", "In 32 (6 O, was 7 O) 2.64 -184 -237 -235 -251 0.69", "O 107 (In3Ga) 2.74 2.70 2.91 2.60 3.15 0.21", "O 167 (In4, was In5) 2.76 -2.27 -2.15 -1.98 -2.31 0.30", "O 125 (In4Ga) 2.86 -0.71 0.68 -0.70 0.70 0.96", "O 108 (In4) 2.94 -2.02 -1.86 -1.78 -1.91 0.81", "O 90 (In3Ga) 2.96 2.28 2.06 1.99 2.10 0.59", "O 96 (In3) 3.03 5.34 5.43 5.05 5.73 0.53", "O 145 (In3Ga) 3.09 1.27 1.57 1.49 1.64 0.25", "O 149 (In4) 3.10 1.91 2.38 2.36 2.41 0.58", "In 44 (6 O) 3.44 -234 -185 -184 -193 0.23", "In 21 (6 O) 3.51 -160 -125 -126 -132 0.31", "O 137 (In2Ga) 3.77 3.72 -3.30 -3.13 -3.46 0.65", "O 80 (In3Ga) 3.78 -1.94 -1.91 -1.81 -2.00 0.13", "Ga 50 (5 O) 3.81 8.1 -7.0 -7.1 -7.3 0.95", "O 73 (In3Ga) 3.86 -1.65 -1.88 -1.77 -2.01 0.67", "In 0 (7 O) 3.94 -275 -285 -285 -301 0.95"]}, "run_times": ["r²SCAN ground state, with core levels and field gradients, in VASP, 2 runs (180 atoms): 750 to 943 s each on 16 vCPUs (AMD EPYC).", "LAK ground state, with core levels and field gradients, in VASP (180 atoms): 1,005 s on 16 vCPUs (AMD EPYC).", "HSE06 ground state, with core levels and field gradients, in VASP (180 atoms): 3,152 s on 16 vCPUs (Intel Xeon)."]}